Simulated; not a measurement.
{"series": "AlN with n La on cation sites, in a cell of 48 formula units, as a film at +3% strain", "what_changes": "the number n", "about": "These values are gathered from the members' own records, and the series may have further members that aren't given here. A pair of members is compared in the methods that have both. The methods disagree on it if two put it in opposite orders, each by more than any stated margin, and it's otherwise too close to tell if one is within that margin. Signs are counted likewise. A percentage is null where the mean size is within the margin. Agreement between methods doesn't show that they're right.", "quantities": [{"quantity": "the wurtzite phase's gap, in eV", "methods_and_checks": ["DFT, from structures that the learned potential PET-MAD proposed. Each semilocal functional has its own relaxations, and any other method is a single point on those of r²SCAN+rVV10. A film is a bulk cell, strained from its own composition's stress-free wurtzite phase. The gap counts a defect's level. The nearest checks against measurements follow. The HSE06 gap, against AlScN, AlBN, AlYN and ZnMgO films: 12% off on 13 values (mark 10%); the changes are 39% off; 7 of 8 go the right way. This missed our marks."], "members": [{"member": "n = 0 (Al48N48)", "r²SCAN+rVV10": 4.26, "r²SCAN": 4.27, "PBEsol": 3.51, "LDA": 3.8, "HSE06": 4.99, "G₀W₀@r²SCAN": 5.73}, {"member": "n = 4 (Al44La4N48)", "r²SCAN+rVV10": 3.3, "r²SCAN": 3.32, "PBEsol": 2.69, "LDA": 2.86, "HSE06": 4.1}, {"member": "n = 8 (Al40La8N48)", "r²SCAN+rVV10": 2.72, "r²SCAN": 2.75, "PBEsol": 2.19, "LDA": 2.3, "HSE06": 3.51}, {"member": "n = 16 (Al32La16N48)", "r²SCAN+rVV10": 2.07, "r²SCAN": 2.14, "PBEsol": 1.66, "LDA": 1.68, "HSE06": 2.83}], "agreement": {"margin": 0.03, "all methods": {"on_each_member's_sign": {"agree": 4, "disagree": 0}, "on_each_pair's_order": {"agree": 6, "disagree": 0}}, "r²SCAN against r²SCAN+rVV10": {"on_each_member's_sign": {"agree": 4, "disagree": 0}, "on_each_pair's_order": {"agree": 6, "disagree": 0}, "mean_difference": 0.0325, "mean_absolute_difference_as_percent_of_the_mean_size": 1.1, "mean_absolute_difference_in_changes_between_members_as_percent_of_their_mean_size": 2.7}, "PBEsol against r²SCAN+rVV10": {"on_each_member's_sign": {"agree": 4, "disagree": 0}, "on_each_pair's_order": {"agree": 6, "disagree": 0}, "mean_difference": -0.575, "mean_absolute_difference_as_percent_of_the_mean_size": 18.6, "mean_absolute_difference_in_changes_between_members_as_percent_of_their_mean_size": 15.4}, "LDA against r²SCAN+rVV10": {"on_each_member's_sign": {"agree": 4, "disagree": 0}, "on_each_pair's_order": {"agree": 6, "disagree": 0}, "mean_difference": -0.428, "mean_absolute_difference_as_percent_of_the_mean_size": 13.8, "mean_absolute_difference_in_changes_between_members_as_percent_of_their_mean_size": 3.2}, "HSE06 against r²SCAN+rVV10": {"on_each_member's_sign": {"agree": 4, "disagree": 0}, "on_each_pair's_order": {"agree": 6, "disagree": 0}, "mean_difference": 0.77, "mean_absolute_difference_as_percent_of_the_mean_size": 24.9, "mean_absolute_difference_in_changes_between_members_as_percent_of_their_mean_size": 3.4}}}, {"quantity": "the barrier to uniform reversal by the layered hexagonal structure, in meV per formula unit", "methods_and_checks": ["DFT, from structures that the learned potential PET-MAD proposed. Each semilocal functional has its own relaxations, and any other method is a single point on those of r²SCAN+rVV10. A film is a bulk cell, strained from its own composition's stress-free wurtzite phase. A barrier is its top over the starting state, so it leaves out the larger climb from any lower structure on the way. Barriers have no measured values. The nearest checks against measurements follow, for r²SCAN+rVV10. The steepest slope of a uniform reversal's energy against its polarisation, in stress-free cells, against alloy films' coercive fields: 4.0 times as large on 9 values (mark 50%). This missed our marks. In clamped AlScN it's 6 times. Films switch by nuclei and moving walls. That slope's relative changes, against those of coercive fields: the changes are 39% off; 12 of 14 go the right way. This met our marks."], "members": [{"member": "n = 0 (Al48N48)", "r²SCAN+rVV10": 212.6, "r²SCAN": 221.2, "PBEsol": 183.5, "LDA": 182.8, "HSE06": 211.9, "RPA@r²SCAN": 219.0}, {"member": "n = 4 (Al44La4N48)", "r²SCAN+rVV10": 265.0, "r²SCAN": 270.2, "PBEsol": 225.9, "LDA": 230.4, "HSE06": 260.8}, {"member": "n = 8 (Al40La8N48)", "r²SCAN+rVV10": 300.8, "r²SCAN": 300.5, "PBEsol": 264.3, "LDA": 273.5, "HSE06": 294.8}, {"member": "n = 16 (Al32La16N48)", "note": "No value, as the reversed state had 1 of its 24 columns turn back."}], "agreement": {"margin": 2.0, "all methods": {"on_each_member's_sign": {"agree": 3, "disagree": 0}, "on_each_pair's_order": {"agree": 3, "disagree": 0}}, "r²SCAN against r²SCAN+rVV10": {"on_each_member's_sign": {"agree": 3, "disagree": 0}, "on_each_pair's_order": {"agree": 3, "disagree": 0}, "mean_difference": 4.5, "mean_absolute_difference_as_percent_of_the_mean_size": 1.8, "mean_absolute_difference_in_changes_between_members_as_percent_of_their_mean_size": 10.1}, "PBEsol against r²SCAN+rVV10": {"on_each_member's_sign": {"agree": 3, "disagree": 0}, "on_each_pair's_order": {"agree": 3, "disagree": 0}, "mean_difference": -34.9, "mean_absolute_difference_as_percent_of_the_mean_size": 13.5, "mean_absolute_difference_in_changes_between_members_as_percent_of_their_mean_size": 11.3}, "LDA against r²SCAN+rVV10": {"on_each_member's_sign": {"agree": 3, "disagree": 0}, "on_each_pair's_order": {"agree": 3, "disagree": 0}, "mean_difference": -30.6, "mean_absolute_difference_as_percent_of_the_mean_size": 11.8, "mean_absolute_difference_in_changes_between_members_as_percent_of_their_mean_size": 8.3}, "HSE06 against r²SCAN+rVV10": {"on_each_member's_sign": {"agree": 3, "disagree": 0}, "on_each_pair's_order": {"agree": 3, "disagree": 0}, "mean_difference": -3.63, "mean_absolute_difference_as_percent_of_the_mean_size": 1.4, "mean_absolute_difference_in_changes_between_members_as_percent_of_their_mean_size": 6.0}}}, {"quantity": "the barrier on the lowest free path found, in meV per formula unit", "methods_and_checks": ["DFT, from structures that the learned potential PET-MAD proposed. Each semilocal functional has its own relaxations, and any other method is a single point on those of r²SCAN+rVV10. A film is a bulk cell, strained from its own composition's stress-free wurtzite phase. A barrier is its top over the starting state, so it leaves out the larger climb from any lower structure on the way. On a free path the rows of atoms needn't reverse in step, so its barrier depends on the cell's size. The main method is r²SCAN+rVV10. The other methods have only the saddle that is highest in the main one. Barriers have no measured values. The nearest checks against measurements follow, for r²SCAN+rVV10. The steepest slope of a uniform reversal's energy against its polarisation, in stress-free cells, against alloy films' coercive fields: 4.0 times as large on 9 values (mark 50%). This missed our marks. In clamped AlScN it's 6 times. Films switch by nuclei and moving walls. That slope's relative changes, against those of coercive fields: the changes are 39% off; 12 of 14 go the right way. This met our marks."], "members": [{"member": "n = 0 (Al48N48)", "r²SCAN+rVV10": 81.3, "r²SCAN": 78.8, "PBEsol": 78.1, "LDA": 80.9, "HSE06": 79.1}, {"member": "n = 4 (Al44La4N48)", "r²SCAN+rVV10": 55.5, "r²SCAN": 51.5, "PBEsol": 55.5, "LDA": 57.9, "HSE06": 51.8}, {"member": "n = 8 (Al40La8N48)", "r²SCAN+rVV10": 36.4, "r²SCAN": 32.7, "PBEsol": 37.5, "LDA": 40.0, "HSE06": 33.1}, {"member": "n = 16 (Al32La16N48)", "note": "No value, for a reason that its own record gives."}], "agreement": {"margin": 2.0, "all methods": {"on_each_member's_sign": {"agree": 3, "disagree": 0}, "on_each_pair's_order": {"agree": 3, "disagree": 0}}, "r²SCAN against r²SCAN+rVV10": {"on_each_member's_sign": {"agree": 3, "disagree": 0}, "on_each_pair's_order": {"agree": 3, "disagree": 0}, "mean_difference": -3.4, "mean_absolute_difference_as_percent_of_the_mean_size": 5.9, "mean_absolute_difference_in_changes_between_members_as_percent_of_their_mean_size": 3.3}, "PBEsol against r²SCAN+rVV10": {"on_each_member's_sign": {"agree": 3, "disagree": 0}, "on_each_pair's_order": {"agree": 3, "disagree": 0}, "mean_difference": -0.7, "mean_absolute_difference_as_percent_of_the_mean_size": 2.5, "mean_absolute_difference_in_changes_between_members_as_percent_of_their_mean_size": 9.6}, "LDA against r²SCAN+rVV10": {"on_each_member's_sign": {"agree": 3, "disagree": 0}, "on_each_pair's_order": {"agree": 3, "disagree": 0}, "mean_difference": 1.87, "mean_absolute_difference_as_percent_of_the_mean_size": 3.7, "mean_absolute_difference_in_changes_between_members_as_percent_of_their_mean_size": 8.9}, "HSE06 against r²SCAN+rVV10": {"on_each_member's_sign": {"agree": 3, "disagree": 0}, "on_each_pair's_order": {"agree": 3, "disagree": 0}, "mean_difference": -3.07, "mean_absolute_difference_as_percent_of_the_mean_size": 5.3, "mean_absolute_difference_in_changes_between_members_as_percent_of_their_mean_size": 3.3}}}, {"quantity": "the polarisation that reverses by the layered hexagonal structure, in μC/cm²", "methods_and_checks": ["DFT, from structures that the learned potential PET-MAD proposed. Each semilocal functional has its own relaxations, and any other method is a single point on those of r²SCAN+rVV10. A film is a bulk cell, strained from its own composition's stress-free wurtzite phase. The nearest checks against measurements follow, for r²SCAN+rVV10. The polarisation, against the remanent one of AlScN, AlBN, AlYN, AlGdN, GaScN and ZnMgO films: 7% off on 15 values (mark 10%); the changes are 37% off; 6 of 6 go the right way. This met our marks."], "members": [{"member": "n = 0 (Al48N48)", "r²SCAN+rVV10": 121.0, "r²SCAN": 120.8, "PBEsol": 119.1, "LDA": 120.9}, {"member": "n = 4 (Al44La4N48)", "r²SCAN+rVV10": 113.3, "r²SCAN": 113.3, "PBEsol": 111.2, "LDA": 112.8}, {"member": "n = 8 (Al40La8N48)", "r²SCAN+rVV10": 109.7, "r²SCAN": 109.7, "PBEsol": 107.6, "LDA": 109.2}, {"member": "n = 16 (Al32La16N48)", "note": "No value, as the reversed state had 1 of its 24 columns turn back."}], "agreement": {"margin": 0.3, "all methods": {"on_each_member's_sign": {"agree": 3, "disagree": 0}, "on_each_pair's_order": {"agree": 3, "disagree": 0}}, "r²SCAN against r²SCAN+rVV10": {"on_each_member's_sign": {"agree": 3, "disagree": 0}, "on_each_pair's_order": {"agree": 3, "disagree": 0}, "mean_difference": -0.0667, "mean_absolute_difference_as_percent_of_the_mean_size": 0.1, "mean_absolute_difference_in_changes_between_members_as_percent_of_their_mean_size": 1.8}, "PBEsol against r²SCAN+rVV10": {"on_each_member's_sign": {"agree": 3, "disagree": 0}, "on_each_pair's_order": {"agree": 3, "disagree": 0}, "mean_difference": -2.03, "mean_absolute_difference_as_percent_of_the_mean_size": 1.8, "mean_absolute_difference_in_changes_between_members_as_percent_of_their_mean_size": 1.8}, "LDA against r²SCAN+rVV10": {"on_each_member's_sign": {"agree": 3, "disagree": 0}, "on_each_pair's_order": {"agree": 3, "disagree": 0}, "mean_difference": -0.367, "mean_absolute_difference_as_percent_of_the_mean_size": 0.3, "mean_absolute_difference_in_changes_between_members_as_percent_of_their_mean_size": 3.5}}}]}